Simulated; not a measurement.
{"formula": "Hf5MoN6", "space_group": "C2/m", "property": "band gap", "method": {"name": "HSE06, without phonons or spin–orbit coupling", "program": "dft", "known_error": "In our tests HSE06 closed several narrow gaps, of up to 0.3 eV, and an optical one of 0.75 eV. A zero can also be false where the real crystal has a lower symmetry."}, "notes": ["The calculation keeps the crystal's symmetry, so it could miss a gap that needs orbitals or charges to order, or atoms to pair."], "structure": {"cell": {"a": 5.514, "b": 9.551, "c": 5.49, "beta": 109.17}, "sites": [["Hf", "2a", 0, 0, 0], ["Hf", "4g", 0, 0.3427, 0], ["Hf", "4h", 0, 0.1658, 0.5], ["Mo", "2d", 0, 0.5, 0.5], ["N", "4i", 0.2394, 0, 0.747], ["N", "8j", 0.2434, 0.1723, 0.2439]], "relaxed_in": "r²SCAN", "starting_structure": "a calculated one from the Alexandria database"}, "values": {"band_gap_eV": 0.0}, "ground_state": {"method": "r²SCAN", "program": "dft", "energy_above_hull_meV_per_atom": 105, "band_gap_eV": 0.0, "band_gap_with_spin_orbit_eV": 0.0, "magnetic_order": "none"}, "run_times": {"this_property": ["HSE06 single point with band energies (12 atoms, 5×5×5 k-mesh, bands at 10 k-points): 3.8 min on 16 vCPUs (AMD EPYC).", "HSE06 single point (12 atoms, 5×5×5 k-mesh): 75 s on 16 vCPUs (AMD EPYC).", "Together these used 81 vCPU-minutes."]}}